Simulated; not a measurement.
{"formula": "Rb2LiBaBr5", "space_group": "Cmc2_1", "property": "orbital make-up of the electronic states", "method": {"name": "r²SCAN+rVV10, with Löwdin's projections of the states", "program": "our DFT code", "known_error": "In our tests on 61 crystals, our DFT code and VASP agreed within 0.05 eV on a centre and 1 point on a share nine times in ten, but another choice of orbitals often changes a share by 10 to 60% of itself, and typically moves a centre by 0.1 eV, or by 0.3 for an early metal's d and 0.7 for a metal's p."}, "notes": ["Our DFT code projects the states on free atoms' orbitals, made orthogonal by Löwdin's method, and our own script averages over energy, so counts and shares are approximate.", "A shell's centre is the mean energy of the middle 80% of its filled states, over all its element's atoms, and its marks are the means around their 10% and 90% points. Its count includes its share of the bonds, so a formally empty shell has one too.", "Energies are from the valence-band top, and states are counted down to −17 eV. A shell may have gaps between its marks, so its centre is a mean and needn't be a level. Weight in a distant band can pull a mark far out, and the centre too.", "The shares of the highest filled and the lowest empty state are means over any states that are degenerate with them. Those within 0.3 eV can differ, since a flatter band nearby can outweigh that state.", "The rest of the states lies in shells that aren't named, such as most elements' outer s, or in no orbital, as between the atoms. Most metals' empty p shells aren't projected on, so their neighbours' counts and shares take in part of that weight.", "The empty d shell of Ba is projected on for the shares, and not for the counts.", "The d shell of Ba is wide enough to take in part of the neighbours' states, so its weight in the filled states can be too high.", "These states are calculated without spin–orbit coupling, which would split Ba 5p, Br 4p and Rb 4p.", "The remaining notes are on the crystal's structure and ground state.", "The gap of a halide in r²SCAN+rVV10 is typically 25 to 35% too narrow, by our tests."], "structure": {"cell": {"a": 4.684, "b": 19.211, "c": 13.905}, "sites": [["Rb", "4a", 0, 0.1021, 0], ["Rb", "4a", 0, 0.1297, 0.3443], ["Li", "4a", 0, 0.4644, 0.2726], ["Ba", "4a", 0, 0.1882, 0.6505], ["Br", "4a", 0, 0.0238, 0.6945], ["Br", "4a", 0, 0.2859, 0.9978], ["Br", "4a", 0, 0.3271, 0.3095], ["Br", "4a", 0, 0.3504, 0.6713], ["Br", "4a", 0, 0.4833, 0.9328]], "relaxed_in": "r²SCAN+rVV10", "starting_structure": "a calculated one from the Alexandria database"}, "values": {"filled_shells": {"Rb 4p": {"electrons_per_atom": 6.0, "centre_eV": -8.85, "lower_mark_eV": -8.9, "upper_mark_eV": -8.8}, "Ba 5p": {"electrons_per_atom": 6.0, "centre_eV": -11.19, "lower_mark_eV": -11.9, "upper_mark_eV": -11.0}, "Br 4p": {"electrons_per_atom": 5.8, "centre_eV": -0.9, "lower_mark_eV": -1.7, "upper_mark_eV": -0.2}}, "shares_within_0.3_eV_of_the_valence_band_top_percent": {"Br 4p": 98, "the rest": 2}, "shares_within_0.3_eV_of_the_conduction_band_bottom_percent": {"Ba 5d": 81, "Br 4p": 5, "the rest": 14}, "shares_of_the_highest_filled_state_percent": {"Br 4p": 98, "the rest": 2}, "shares_of_the_lowest_empty_state_percent": {"Ba 5d": 82, "Br 4p": 4, "the rest": 14}}, "ground_state": {"method": "r²SCAN+rVV10", "program": "our DFT code", "energy_above_hull_meV_per_atom": 40, "magnetic_order": "none"}, "notes_on_the_results": {"notes": ["The highest energy at which Rb 4p holds most of the states is −8.72 eV, and the next band begins 6.65 eV above that. The highest energy at which Ba 5p holds most of the states is −10.97 eV, and the next band begins 2.00 eV above that."]}, "run_times": {"this_property": ["Our DFT code, r²SCAN+rVV10 single point with density of states, 2 runs (18 atoms, 108 k-points, 576-point k-mesh for the density of states): 76 s to 3.3 min each on 16 vCPUs.", "Of these, the runs added for the analysis of the shells (methods run: r²SCAN+rVV10) used 52 vCPU-minutes.", "Of these, the runs added for the analysis of the band edges (methods run: r²SCAN+rVV10) used 20 vCPU-minutes.", "A calculation may also rest on runs that weren't added for it."]}}